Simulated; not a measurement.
{"formula": "MgScGaO4", "space_group": "Imma", "property": "point defect", "of": {"defect": "Ga on Sc's site"}, "method": {"name": "DD-RSH-CAM supercell at one k-point, with the atoms held where r²SCAN left them after a search in PBEsol, and corrected for its size", "program": "VASP 6.6.1, with our DFT code for the band gap and the permittivities, and pydefect 0.10.1 for the correction"}, "notes": ["Charges from +2 to −2 were calculated, in a supercell of 84 atoms whose images lie 10.3 Å apart. There, at one mean-value k-point, away from Γ, VASP relaxed 16 defect structures with PBEsol, and then, with r²SCAN, the best at each charge that the defect held. A relaxation stops, often at its first step in the second functional, once it is predicted to gain under 4 meV more in the first or 8 meV in the second, and that gain is counted. One that runs out of steps may have up to 50 meV left. The size correction (after Kumagai and Oba) uses a static permittivity of 11.2 to 12.2 by axis.", "An electron that might trap itself beside it wasn't sought. This Ga has no valence electron left to give once the defect's charge is 0, so at +2 the further holes are on the host's atoms. Only the nearest neighbours are listed, so longer bonds may be left out.", "In our tests on nine oxides of Zn, Cd or main-group metals, DD-RSH-CAM's gap was always wider than the measured one, by 0.7 eV on average. So this gap may be too wide, and levels may lie nearer one edge or both than is given.", "The remaining notes are on the crystal's structure and ground state.", "The gap in r²SCAN is typically 20 to 30% too narrow, by our tests."], "caution": "Some of these results are doubtful; see the notes after them.", "structure": {"cell": {"a": 5.943, "b": 6.068, "c": 8.454}, "sites": [["Mg", "4c", 0.25, 0.25, 0.25], ["Sc", "4a", 0, 0, 0], ["Ga", "4e", 0, 0.25, 0.6293], ["O", "8h", 0, 0.007, 0.2468], ["O", "8i", 0.2435, 0.25, 0.0031]], "relaxed_in": "r²SCAN", "starting_structure": "a calculated one from the Alexandria database"}, "values": {"host_band_gap_eV": 6.42, "stable_charges": null, "transition_levels": [{"charges": "+2/+1", "above_valence_band_eV": null, "below_conduction_band_eV": null}, {"charges": "+1/0", "above_valence_band_eV": null, "below_conduction_band_eV": null}]}, "ground_state": {"method": "r²SCAN", "program": "our DFT code", "energy_above_hull_meV_per_atom": 36, "magnetic_order": "none"}, "notes_on_the_results": {"notes": ["VASP then ran DD-RSH-CAM on three of the defect's structures and on the perfect cell, with the atoms held. Those are the states that were stable in r²SCAN or might become so, and the hybrid hasn't tested any other charge. The valence-band top is the perfect cell's highest level, moved by r²SCAN's step from its k-point to the true top, and the gap of 6.4 eV is DD-RSH-CAM's by our DFT code. DD-RSH-CAM's share of exact exchange falls from 100% at short range to 27% at long range, which is the inverse of the crystal's electronic permittivity, and is half way between at 0.3 Å.", "The study in r²SCAN has these doubts. A hole traps itself beside it by 0.63 eV, and in the perfect crystal by 0.59 eV, so the defect hardly binds it, and the energy and levels at a charge of +1 aren't counted. The hybrid ran only on its structures, so a level beside a charge of +1 isn't settled here either.", "As the Fermi level rises through the gap, the defect's charge seems to go from +2 to +1, then 0. (+2/+1) isn't settled, and came out 0.07 eV above the valence-band top and 6.36 eV below the conduction-band bottom. (+1/0) isn't settled, and came out 1.44 eV above the valence-band top and 4.99 eV below the conduction-band bottom. No negative state was found to be stable in the gap.", "Counting from the valence-band top, the study from r²SCAN's energies, in HSE06's gap of 4.8 eV, has (+1/0) at 0.63 eV. That puts (+1/0) 4.15 eV below HSE06's conduction-band bottom. That study's energy at a charge of +1 isn't plain r²SCAN's, whose self-interaction tends to spread a carrier. The trapped hole's energy is taken from its orbital, as calculated in the same structure without that carrier. Not all of that study's levels are settled.", "At a charge of 0, it has 6 O at 2.01 Å, where Sc had 6 O at 2.09 Å. At a charge of +1, with one unpaired electron and 83% of the atoms' spin on one O, it has 6 O at 1.94 to 2.16 Å, where Sc had 6 O at 2.09 Å. At a charge of +2, it has 6 O at 1.87 to 2.13 Å, where Sc had 6 O at 2.09 Å, and lies 0.4 Å off the site, and 2 O atoms have moved 0.6 to 0.7 Å towards the defect's site.", "At a charge of +2, DD-RSH-CAM leaves a force of 1.6 eV/Å, net of any in the perfect cell, on an atom, so that state might gain up to some tenths of an eV by relaxing. With self-interaction taken out, the study in r²SCAN traps a hole 0.63 eV from the valence-band top, at a charge of +1. Methods can differ by half an eV or more on such a carrier, even on one structure.", "That near the valence-band top, and at so high a charge, (+2/+1) may not lie in the gap at all, given the error of the correction for the cell's size."], "on_the_method": {"known_error": "This sort of defect wasn't checked systematically, but donors' levels deeper than 0.1 eV were 0.4 eV from measured ones on average, and anion vacancies' 0.2 eV."}}, "run_times": {"this_property": ["Our DFT code, r²SCAN DFPT permittivity and Born charges with their ground state (14 atoms, 4×4×4 k-mesh, further k-points of its own for the field's response): 10 s on 16 vCPUs (AMD EPYC).", "Our DFT code, RPA@r²SCAN dielectric matrix at one q-point with its ground state (14 atoms, 4 k-points, 636 empty bands, 150 eV screening cutoff): 10 s on 16 vCPUs (Intel Xeon).", "Our DFT code, DD-RSH-CAM single point (14 atoms, 45 k-points): 23 s on 16 vCPUs (Intel Xeon).", "Our DFT code, DD-RSH-CAM's screened stand-in single point with band energies (14 atoms, 45 k-points, bands at 2 k-points): 34 s on 16 vCPUs (Intel Xeon).", "Our DFT code, r²SCAN single point (14 atoms, 4×4×4 k-mesh): 8 s on 4 vCPUs (Intel Xeon).", "Our DFT code, HSE06 single point with band energies (14 atoms, 45 k-points, bands at 2 k-points): 18 s on 16 vCPUs (AMD EPYC).", "Our DFT code, r²SCAN single point with band energies (14 atoms, 5×5×5 k-mesh, bands at 4 k-points): 10 s on 4 vCPUs (Intel Xeon).", "Our DFT code, r²SCAN DFPT Γ-point phonons, permittivity and Born charges with their ground state (14 atoms, 4×4×4 k-mesh, further k-points of its own for the field's response): 21 s on 16 vCPUs (AMD EPYC).", "pydefect, finite-size charge corrections, 20 runs: 1 to 4 s each on 4 vCPUs (AMD EPYC), summing to 39 s.", "Its runs, timed or not, include those on the perfect crystal, and the semilocal search for the defect's structures."]}}